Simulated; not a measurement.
{"material": "amorphous Ti₀.₉Zr₀.₁O₂ on Si", "family": "amorphous insulators on silicon, germanium and other cubic channels", "design": {"channel": "Si", "host": "Ti", "guest": "Zr", "share": 0.1, "nitrogen": 0}, "what": "one periodic stack of amorphous Ti₀.₉Zr₀.₁O₂ and Si(001), with two interfaces", "formula": "Ti35Zr4O94Si88", "method": "A stack is periodic, with two abrupt interfaces on Si(001), and has no native oxide, interlayer, hydrogen or fixed charge. The insulator has just enough extra anions to take the electrons of the faces' cut bonds. The insulator was melted and quenched between the faces by the learned potential PET-MAD, with every mass set to 25 u, under restraints that keep the channel whole, its back bonds free of anions, the anions apart and the film unpolarised. Then r²SCAN relaxed it for up to about eight steps at one k-point, with the channel's inner planes held, and lined up the two sides by the potentials at their atoms. The insulator's edges are medians over 6 cells of the glass alone, which PET-MAD quenched and r²SCAN relaxed. They are from PBE0 with 1/ε∞ of exact exchange, in one snapshot of PET-MAD's zero-point and 300 K vibrations. The channel's edges are HSE06's at r²SCAN's lattice, with the valence edge raised as spin–orbit coupling raises r²SCAN's. The code is our DFT code, but for the channel's lattice and spin–orbit shift and the glass's ε∞, which are VASP's.", "check_against_measurements": {"summary": "This method failed its check, against internal photoemission from one group on 12 channels and photoemission from seven groups on silicon. Between channels, a change in the insulator's conduction edge over the channel's valence edge was 0.68 eV off (root mean square), where 0.5 was allowed and predicting no change gives 0.70. A change of insulator was 0.69 eV off for electrons, against 0.64, and 0.87 for holes, against 0.92. Without silica, both were about twice as far off as predicting no change. Against internal photoemission, the conduction edges of insulators other than silica lay 0.5 eV too low on silicon, on average, and 0.5 eV too high on germanium. Barriers for holes were 0.7 eV too high on average, and Al₂O₃'s and HfO₂'s on silicon 0.9 to 2.3 eV too high. Nine of the alloy channels weren't compared, SiGe among them. The channel's gap, which the barrier for electrons subtracts, is unchecked, as are the density, the permittivity and the bonds.", "properties": {}}, "caveats": ["The potential feels no long-range field, and it sets where the ions near the interface end up, and so the interface's dipole. Melting eight pairs again in r²SCAN moved their mean barriers by up to 0.7 eV, and the standard errors leave that out.", "A stack has a gap if r²SCAN gives it over 0.3 eV at its one k-point. The others are averaged in, and the mean is unsound if they are the majority.", "By our own rule, a cell is partly crystallised if its cations' strongest Bragg peak is over half a perfect crystal's. Glassy ones have 0.15 to 0.4 of it, and some lie between.", "The hybrid's gaps of these glasses can miss those of real films by about 2 eV either way. Silica's is 9.9 eV against a measured 8.9 (Afanas'ev and Stesmans, 2000)."], "against_photoemission": "This very pair wasn't compared. In the check's TiO₂ on Si, the barrier for holes is 1.13 eV above one group's measured value. This design may miss by another amount.", "this_stack": {"electron_barrier_ev": null, "hole_barrier_ev": null, "r2scan_gap_at_one_k_point_ev": 0.283}, "mean_of_all_stacks": {"electron_barrier_ev": null, "hole_barrier_ev": null, "percent_with_a_gap": 40.0}, "partly_crystallised": false, "strongest_bragg_peak_of_the_cations": 0.21, "mean_atom_of_the_channel_faces": {"bonds_to_insulator_anions": 2.0, "bonds_to_insulator_cations": 0.0, "bonds_along_the_face": 0.0, "share_with_under_four_bonds": 0.0}, "largest_force_left_ev_angstrom": 0.122, "quench_ps": 14.4, "structure_from_learned_potential": {"lattice_angstrom": [[10.88, 0.0, 0.0], [0.0, 10.88, 0.0], [0.0, 0.0, 30.384]], "sites_fractional": [["Si", 0.0027, 0.0193, 0.4441], ["Si", 0.2119, 0.2282, 0.4562], ["Si", 0.977, 0.4935, 0.4441], ["Si", 0.2656, 0.7629, 0.4415], ["Si", 0.4727, 0.9717, 0.4512], ["Si", 0.7746, 0.2804, 0.453], ["Si", 0.5079, 0.5318, 0.4463], ["Si", 0.734, 0.7201, 0.4457], ["Si", 0.1265, 0.3775, 0.4061], ["Si", 0.3698, 0.1285, 0.4103], ["Si", 0.116, 0.8741, 0.4026], ["Si", 0.376, 0.6288, 0.3969], ["Si", 0.6179, 0.3746, 0.4083], ["Si", 0.8666, 0.1343, 0.4027], ["Si", 0.6264, 0.8768, 0.4062], ["Si", 0.8689, 0.623, 0.3974], ["Si", 0.0011, 0.2536, 0.3589], ["Si", 0.2493, 0.0023, 0.3604], ["Si", 0.9982, 0.7495, 0.3569], ["Si", 0.2486, 0.497, 0.3581], ["Si", 0.4966, 0.2477, 0.3621], ["Si", 0.7476, 0.0009, 0.3595], ["Si", 0.5057, 0.756, 0.357], ["Si", 0.7419, 0.4921, 0.3578], ["Si", 0.125, 0.125, 0.3133], ["Si", 0.375, 0.375, 0.3133], ["Si", 0.125, 0.625, 0.3133], ["Si", 0.375, 0.875, 0.3133], ["Si", 0.625, 0.125, 0.3133], ["Si", 0.875, 0.375, 0.3133], ["Si", 0.625, 0.625, 0.3133], ["Si", 0.875, 0.875, 0.3133], ["Si", 0.0, 0.0, 0.2686], ["Si", 0.25, 0.25, 0.2686], ["Si", 0.0, 0.5, 0.2686], ["Si", 0.25, 0.75, 0.2686], ["Si", 0.5, 0.0, 0.2686], ["Si", 0.75, 0.25, 0.2686], ["Si", 0.5, 0.5, 0.2686], ["Si", 0.75, 0.75, 0.2686], ["Si", 0.125, 0.375, 0.2238], ["Si", 0.375, 0.125, 0.2238], ["Si", 0.125, 0.875, 0.2238], ["Si", 0.375, 0.625, 0.2238], ["Si", 0.625, 0.375, 0.2238], ["Si", 0.875, 0.125, 0.2238], ["Si", 0.625, 0.875, 0.2238], ["Si", 0.875, 0.625, 0.2238], ["Si", 0.0, 0.25, 0.179], ["Si", 0.25, 0.0, 0.179], ["Si", 0.0, 0.75, 0.179], ["Si", 0.25, 0.5, 0.179], ["Si", 0.5, 0.25, 0.179], ["Si", 0.75, 0.0, 0.179], ["Si", 0.5, 0.75, 0.179], ["Si", 0.75, 0.5, 0.179], ["Si", 0.125, 0.125, 0.1343], ["Si", 0.375, 0.375, 0.1343], ["Si", 0.125, 0.625, 0.1343], ["Si", 0.375, 0.875, 0.1343], ["Si", 0.625, 0.125, 0.1343], ["Si", 0.875, 0.375, 0.1343], ["Si", 0.625, 0.625, 0.1343], ["Si", 0.875, 0.875, 0.1343], ["Si", 0.0016, 0.9982, 0.0892], ["Si", 0.2492, 0.2466, 0.0879], ["Si", 0.9976, 0.5006, 0.0882], ["Si", 0.2561, 0.7434, 0.0901], ["Si", 0.5006, 0.9941, 0.0877], ["Si", 0.751, 0.2491, 0.0913], ["Si", 0.502, 0.4983, 0.0885], ["Si", 0.7492, 0.7485, 0.0868], ["Si", 0.1187, 0.3683, 0.0439], ["Si", 0.3715, 0.1171, 0.0428], ["Si", 0.1258, 0.8649, 0.0474], ["Si", 0.3775, 0.6186, 0.0424], ["Si", 0.6288, 0.3712, 0.0457], ["Si", 0.8702, 0.1215, 0.0466], ["Si", 0.6201, 0.864, 0.0396], ["Si", 0.8713, 0.6228, 0.0404], ["Si", 0.9647, 0.2672, 0.001], ["Si", 0.2652, 0.9639, 0.0009], ["Si", 0.0271, 0.7239, 0.9992], ["Si", 0.2291, 0.5095, 0.001], ["Si", 0.5244, 0.2233, 0.0038], ["Si", 0.7301, 0.0163, 0.0011], ["Si", 0.4746, 0.7558, 0.991], ["Si", 0.7626, 0.4766, 0.9965], ["O", 0.0141, 0.7818, 0.9499], ["Ti", 0.9334, 0.5704, 0.6856], ["O", 0.4958, 0.4453, 0.893], ["O", 0.8172, 0.1019, 0.5777], ["O", 0.6707, 0.1412, 0.6565], ["O", 0.1766, 0.9834, 0.956], ["O", 0.8561, 0.2183, 0.7223], ["Ti", 0.1798, 0.4572, 0.7224], ["Ti", 0.4851, 0.8911, 0.5508], ["O", 0.3742, 0.1182, 0.7559], ["Ti", 0.1313, 0.8599, 0.9162], ["Ti", 0.1268, 0.3418, 0.8249], ["O", 0.5713, 0.6868, 0.8606], ["O", 0.0868, 0.3284, 0.6928], ["O", 0.0123, 0.5626, 0.4895], ["Ti", 0.9675, 0.6094, 0.7977], ["Ti", 0.5963, 0.568, 0.9051], ["Zr", 0.6137, 0.3091, 0.85], ["O", 0.695, 0.2414, 0.7944], ["O", 0.4846, 0.9596, 0.8199], ["Ti", 0.9554, 0.9715, 0.5473], ["O", 0.6478, 0.0221, 0.749], ["Ti", 0.782, 0.7897, 0.6974], ["O", 0.8707, 0.8167, 0.748], ["O", 0.1786, 0.3635, 0.6086], ["O", 0.4729, 0.5019, 0.5782], ["Ti", 0.2834, 0.9914, 0.7174], ["O", 0.6217, 0.6251, 0.4578], ["O", 0.005, 0.0201, 0.7106], ["O", 0.1286, 0.562, 0.6609], ["Zr", 0.5608, 0.6132, 0.6905], ["O", 0.5541, 0.2671, 0.7163], ["O", 0.9187, 0.4638, 0.6405], ["O", 0.6371, 0.6562, 0.6293], ["O", 0.6684, 0.7929, 0.7959], ["O", 0.2021, 0.143, 0.6064], ["Ti", 0.3935, 0.284, 0.7463], ["O", 0.403, 0.7344, 0.5483], ["Ti", 0.237, 0.6952, 0.6727], ["O", 0.8088, 0.5738, 0.7844], ["O", 0.3214, 0.3812, 0.6962], ["O", 0.3248, 0.9514, 0.5669], ["Ti", 0.2571, 0.7599, 0.7711], ["Ti", 0.0497, 0.4809, 0.6036], ["O", 0.3699, 0.8647, 0.9849], ["O", 0.4143, 0.234, 0.6388], ["Ti", 0.0939, 0.0618, 0.821], ["O", 0.702, 0.5277, 0.951], ["O", 0.0411, 0.9599, 0.6072], ["O", 0.5732, 0.9633, 0.5963], ["Ti", 0.628, 0.5129, 0.5994], ["O", 0.5119, 0.9922, 0.5021], ["O", 0.815, 0.7399, 0.49], ["O", 0.2281, 0.3697, 0.7712], ["O", 0.0026, 0.1935, 0.9567], ["O", 0.2753, 0.803, 0.899], ["O", 0.1976, 0.5576, 0.5583], ["O", 0.8679, 0.3734, 0.9849], ["Zr", 0.3532, 0.3356, 0.9147], ["Ti", 0.4098, 0.1164, 0.8221], ["O", 0.5866, 0.4448, 0.6596], ["O", 0.7537, 0.2481, 0.5051], ["Ti", 0.1307, 0.243, 0.5602], ["O", 0.2604, 0.0852, 0.8391], ["O", 0.9596, 0.9694, 0.7995], ["O", 0.542, 0.9514, 0.9055], ["O", 0.7386, 0.5535, 0.5562], ["Ti", 0.5573, 0.8923, 0.7641], ["O", 0.946, 0.7375, 0.6656], ["O", 0.0305, 0.4792, 0.8262], ["O", 0.7819, 0.9204, 0.6615], ["Ti", 0.7145, 0.0149, 0.6196], ["O", 0.3254, 0.9656, 0.6607], ["O", 0.0621, 0.2042, 0.8613], ["O", 0.0677, 0.1962, 0.7805], ["O", 0.4249, 0.5067, 0.4893], ["Ti", 0.2471, 0.2588, 0.6533], ["O", 0.7007, 0.1949, 0.8893], ["Ti", 0.3678, 0.5795, 0.5414], ["O", 0.2759, 0.4576, 0.9548], ["Ti", 0.8095, 0.2659, 0.5617], ["Ti", 0.7628, 0.7198, 0.5471], ["O", 0.2428, 0.1945, 0.9295], ["Ti", 0.6979, 0.1845, 0.7401], ["Ti", 0.0971, 0.6632, 0.5259], ["O", 0.2221, 0.6934, 0.4859], ["O", 0.8808, 0.3848, 0.4567], ["Zr", 0.4471, 0.8221, 0.8726], ["O", 0.9008, 0.732, 0.8384], ["O", 0.9754, 0.345, 0.5667], ["O", 0.0892, 0.7372, 0.7843], ["O", 0.4749, 0.2878, 0.9608], ["O", 0.0572, 0.8271, 0.5408], ["O", 0.6155, 0.7905, 0.7117], ["O", 0.1137, 0.1151, 0.4557], ["Ti", 0.0227, 0.1887, 0.7221], ["O", 0.4616, 0.2024, 0.8707], ["O", 0.1276, 0.6158, 0.991], ["Ti", 0.6577, 0.61, 0.8049], ["O", 0.1782, 0.8329, 0.7102], ["O", 0.2561, 0.6168, 0.7345], ["O", 0.2072, 0.143, 0.6978], ["O", 0.9274, 0.975, 0.4877], ["O", 0.5068, 0.6994, 0.942], ["O", 0.219, 0.2708, 0.5081], ["Ti", 0.5678, 0.2753, 0.6514], ["Ti", 0.0322, 0.8918, 0.746], ["O", 0.6843, 0.3247, 0.5955], ["O", 0.1792, 0.7838, 0.6227], ["O", 0.3951, 0.8702, 0.7426], ["O", 0.1782, 0.9619, 0.7743], ["O", 0.6245, 0.119, 0.9882], ["O", 0.989, 0.6339, 0.5801], ["O", 0.7665, 0.9546, 0.859], ["O", 0.461, 0.2985, 0.7987], ["O", 0.7746, 0.6108, 0.6981], ["O", 0.0696, 0.9766, 0.8792], ["O", 0.0141, 0.5345, 0.7381], ["O", 0.6225, 0.7879, 0.5398], ["O", 0.3656, 0.8672, 0.455], ["O", 0.6816, 0.4886, 0.8522], ["Ti", 0.8269, 0.8605, 0.8159], ["O", 0.3486, 0.746, 0.8176], ["Ti", 0.6888, 0.0309, 0.9039], ["O", 0.8468, 0.8512, 0.579], ["Ti", 0.2266, 0.9648, 0.6114], ["Ti", 0.0072, 0.7934, 0.6102], ["O", 0.3942, 0.6636, 0.6658], ["O", 0.781, 0.9808, 0.9525], ["Ti", 0.1042, 0.1301, 0.9164], ["O", 0.2449, 0.3748, 0.86], ["O", 0.563, 0.5709, 0.7592], ["O", 0.0398, 0.1191, 0.5424]]}, "structure_after_r2scan": {"lattice_angstrom": [[10.88, 0.0, 0.0], [0.0, 10.88, 0.0], [0.0, 0.0, 30.384]], "sites_fractional": [["Si", 0.0107, 0.0235, 0.4436], ["Si", 0.2186, 0.2315, 0.4553], ["Si", 0.9821, 0.4969, 0.444], ["Si", 0.2726, 0.7683, 0.4401], ["Si", 0.4775, 0.9753, 0.4495], ["Si", 0.7811, 0.2847, 0.4529], ["Si", 0.5148, 0.5356, 0.446], ["Si", 0.7363, 0.7243, 0.4433], ["Si", 0.1305, 0.3805, 0.4066], ["Si", 0.3737, 0.1316, 0.4099], ["Si", 0.1192, 0.8756, 0.4026], ["Si", 0.3803, 0.6301, 0.397], ["Si", 0.6219, 0.3761, 0.4091], ["Si", 0.8702, 0.1365, 0.4035], ["Si", 0.6289, 0.88, 0.4053], ["Si", 0.8725, 0.6243, 0.3973], ["Si", 0.0036, 0.2558, 0.359], ["Si", 0.2515, 0.004, 0.3601], ["Si", 0.0005, 0.7514, 0.3566], ["Si", 0.2512, 0.4992, 0.3579], ["Si", 0.4998, 0.2504, 0.3616], ["Si", 0.7509, 0.0039, 0.3591], ["Si", 0.5077, 0.7576, 0.3564], ["Si", 0.7444, 0.4935, 0.3578], ["Si", 0.125, 0.125, 0.3133], ["Si", 0.375, 0.375, 0.3133], ["Si", 0.125, 0.625, 0.3133], ["Si", 0.375, 0.875, 0.3133], ["Si", 0.625, 0.125, 0.3133], ["Si", 0.875, 0.375, 0.3133], ["Si", 0.625, 0.625, 0.3133], ["Si", 0.875, 0.875, 0.3133], ["Si", 0.0, 0.0, 0.2686], ["Si", 0.25, 0.25, 0.2686], ["Si", 0.0, 0.5, 0.2686], ["Si", 0.25, 0.75, 0.2686], ["Si", 0.5, 0.0, 0.2686], ["Si", 0.75, 0.25, 0.2686], ["Si", 0.5, 0.5, 0.2686], ["Si", 0.75, 0.75, 0.2686], ["Si", 0.125, 0.375, 0.2238], ["Si", 0.375, 0.125, 0.2238], ["Si", 0.125, 0.875, 0.2238], ["Si", 0.375, 0.625, 0.2238], ["Si", 0.625, 0.375, 0.2238], ["Si", 0.875, 0.125, 0.2238], ["Si", 0.625, 0.875, 0.2238], ["Si", 0.875, 0.625, 0.2238], ["Si", 0.0, 0.25, 0.179], ["Si", 0.25, 0.0, 0.179], ["Si", 0.0, 0.75, 0.179], ["Si", 0.25, 0.5, 0.179], ["Si", 0.5, 0.25, 0.179], ["Si", 0.75, 0.0, 0.179], ["Si", 0.5, 0.75, 0.179], ["Si", 0.75, 0.5, 0.179], ["Si", 0.125, 0.125, 0.1343], ["Si", 0.375, 0.375, 0.1343], ["Si", 0.125, 0.625, 0.1343], ["Si", 0.375, 0.875, 0.1343], ["Si", 0.625, 0.125, 0.1343], ["Si", 0.875, 0.375, 0.1343], ["Si", 0.625, 0.625, 0.1343], ["Si", 0.875, 0.875, 0.1343], ["Si", 0.0011, 0.9992, 0.0897], ["Si", 0.2488, 0.2477, 0.0883], ["Si", 0.9988, 0.5004, 0.0883], ["Si", 0.2558, 0.7447, 0.0903], ["Si", 0.5006, 0.9943, 0.0878], ["Si", 0.751, 0.2497, 0.0916], ["Si", 0.501, 0.5, 0.089], ["Si", 0.749, 0.7497, 0.0871], ["Si", 0.1214, 0.3701, 0.0432], ["Si", 0.3722, 0.1201, 0.0433], ["Si", 0.126, 0.8677, 0.0478], ["Si", 0.3782, 0.6213, 0.0423], ["Si", 0.6287, 0.374, 0.0468], ["Si", 0.8718, 0.1234, 0.0468], ["Si", 0.622, 0.8663, 0.0392], ["Si", 0.8726, 0.6254, 0.0412], ["Si", 0.9644, 0.271, 0.002], ["Si", 0.2669, 0.9668, 0.0024], ["Si", 0.0288, 0.7264, 0.0006], ["Si", 0.2305, 0.5144, 0.0012], ["Si", 0.5263, 0.2264, 0.0053], ["Si", 0.7309, 0.0211, 0.0015], ["Si", 0.4746, 0.7602, 0.9919], ["Si", 0.7639, 0.4789, 0.9987], ["O", 0.0142, 0.7883, 0.9513], ["Ti", 0.9474, 0.5773, 0.6867], ["O", 0.5029, 0.4483, 0.8921], ["O", 0.8344, 0.1133, 0.5788], ["O", 0.6908, 0.1544, 0.6588], ["O", 0.1792, 0.9914, 0.957], ["O", 0.8697, 0.2006, 0.7246], ["Ti", 0.1984, 0.4641, 0.7228], ["Ti", 0.4977, 0.9035, 0.5501], ["O", 0.3853, 0.1039, 0.7627], ["Ti", 0.1308, 0.8656, 0.9179], ["Ti", 0.1392, 0.3445, 0.8247], ["O", 0.5833, 0.693, 0.8619], ["O", 0.1052, 0.3217, 0.6949], ["O", 0.0207, 0.5667, 0.4896], ["Ti", 0.9792, 0.61, 0.798], ["Ti", 0.6059, 0.5688, 0.9051], ["Zr", 0.6145, 0.3141, 0.8483], ["O", 0.7051, 0.2582, 0.7919], ["O", 0.4974, 0.9577, 0.823], ["Ti", 0.9743, 0.9729, 0.547], ["O", 0.6535, 0.0302, 0.7524], ["Ti", 0.7932, 0.7973, 0.6956], ["O", 0.8839, 0.837, 0.745], ["O", 0.1973, 0.3729, 0.6078], ["O", 0.4924, 0.5227, 0.5804], ["Ti", 0.2836, 0.0041, 0.7212], ["O", 0.6266, 0.6304, 0.459], ["O", 0.0896, 0.0352, 0.7126], ["O", 0.1441, 0.5653, 0.6628], ["Zr", 0.5743, 0.6221, 0.6934], ["O", 0.5566, 0.2657, 0.7149], ["O", 0.9342, 0.4675, 0.6423], ["O", 0.6542, 0.6692, 0.6337], ["O", 0.6819, 0.7993, 0.7961], ["O", 0.2178, 0.1511, 0.6104], ["Ti", 0.3957, 0.2728, 0.7438], ["O", 0.4155, 0.748, 0.545], ["Ti", 0.251, 0.7009, 0.6744], ["O", 0.8205, 0.5777, 0.786], ["O", 0.3393, 0.3972, 0.6954], ["O", 0.3416, 0.9611, 0.5706], ["Ti", 0.2759, 0.7657, 0.7739], ["Ti", 0.0636, 0.4839, 0.6045], ["O", 0.3714, 0.8701, 0.9844], ["O", 0.4412, 0.2602, 0.6295], ["Ti", 0.1072, 0.0648, 0.8251], ["O", 0.7025, 0.5316, 0.953], ["O", 0.057, 0.9632, 0.6086], ["O", 0.5897, 0.9834, 0.5952], ["Ti", 0.6468, 0.5293, 0.6013], ["O", 0.5204, 0.998, 0.5006], ["O", 0.8194, 0.7514, 0.4871], ["O", 0.242, 0.3724, 0.7706], ["O", 0.999, 0.198, 0.9565], ["O", 0.2742, 0.8081, 0.9007], ["O", 0.2169, 0.5628, 0.5576], ["O", 0.8681, 0.3767, 0.9853], ["Zr", 0.3592, 0.3426, 0.917], ["Ti", 0.4175, 0.1134, 0.826], ["O", 0.6098, 0.455, 0.6622], ["O", 0.7622, 0.2521, 0.506], ["Ti", 0.148, 0.2467, 0.5605], ["O", 0.2692, 0.0784, 0.8457], ["O", 0.9759, 0.9757, 0.7982], ["O", 0.5502, 0.9565, 0.9071], ["O", 0.7567, 0.5688, 0.5585], ["Ti", 0.5626, 0.8988, 0.7675], ["O", 0.9585, 0.7418, 0.6647], ["O", 0.0431, 0.4828, 0.8276], ["O", 0.7965, 0.9282, 0.6597], ["Ti", 0.7287, 0.0301, 0.6198], ["O", 0.3273, 0.9676, 0.6647], ["O", 0.0723, 0.2092, 0.8621], ["O", 0.0907, 0.198, 0.7826], ["O", 0.4368, 0.5106, 0.4908], ["Ti", 0.2823, 0.2749, 0.6498], ["O", 0.7042, 0.1991, 0.8862], ["Ti", 0.3848, 0.5905, 0.5412], ["O", 0.2825, 0.4693, 0.9543], ["Ti", 0.8242, 0.2743, 0.5611], ["Ti", 0.7779, 0.7327, 0.5446], ["O", 0.2418, 0.2095, 0.9343], ["Ti", 0.704, 0.1882, 0.7401], ["Ti", 0.1129, 0.6636, 0.5249], ["O", 0.2325, 0.6971, 0.485], ["O", 0.8863, 0.3897, 0.4589], ["Zr", 0.454, 0.8202, 0.8794], ["O", 0.9117, 0.7409, 0.8371], ["O", 0.9914, 0.3485, 0.5676], ["O", 0.0959, 0.7413, 0.7829], ["O", 0.4788, 0.2947, 0.9624], ["O", 0.0746, 0.8293, 0.5417], ["O", 0.63, 0.7988, 0.7131], ["O", 0.1198, 0.119, 0.4573], ["Ti", 0.0355, 0.1946, 0.7246], ["O", 0.4679, 0.207, 0.8729], ["O", 0.1273, 0.6182, 0.99], ["Ti", 0.6703, 0.6187, 0.8072], ["O", 0.1888, 0.8284, 0.7119], ["O", 0.2696, 0.6195, 0.737], ["O", 0.2889, 0.1734, 0.7005], ["O", 0.9409, 0.9791, 0.4888], ["O", 0.5057, 0.7083, 0.9412], ["O", 0.2307, 0.2744, 0.5079], ["Ti", 0.5909, 0.2899, 0.65], ["Ti", 0.0526, 0.8866, 0.7489], ["O", 0.7029, 0.3379, 0.5963], ["O", 0.1944, 0.7863, 0.6234], ["O", 0.4028, 0.8688, 0.7445], ["O", 0.198, 0.9486, 0.7804], ["O", 0.6258, 0.1235, 0.9881], ["O", 0.0084, 0.6352, 0.5813], ["O", 0.7782, 0.9612, 0.8588], ["O", 0.4677, 0.2848, 0.798], ["O", 0.7906, 0.6181, 0.7011], ["O", 0.0681, 0.9836, 0.8812], ["O", 0.0264, 0.5363, 0.7389], ["O", 0.6358, 0.7993, 0.5432], ["O", 0.3695, 0.8728, 0.4558], ["O", 0.6909, 0.4933, 0.8533], ["Ti", 0.8384, 0.8699, 0.8152], ["O", 0.3605, 0.7468, 0.8214], ["Ti", 0.6965, 0.0363, 0.9036], ["O", 0.8653, 0.8558, 0.5779], ["Ti", 0.2391, 0.9709, 0.614], ["Ti", 0.0243, 0.7961, 0.6098], ["O", 0.4093, 0.6709, 0.6685], ["O", 0.7852, 0.9886, 0.9526], ["Ti", 0.1084, 0.1375, 0.9191], ["O", 0.2594, 0.3737, 0.8589], ["O", 0.5745, 0.5807, 0.7619], ["O", 0.0603, 0.1206, 0.5444]]}, "definitions": "The barrier for holes is the channel's valence edge less the insulator's, and that for electrons is the insulator's conduction edge less the channel's. By our own rule, the glass's valence edge passes over one filled level for every 20 anions, which in oxides usually puts it 0.2 to 0.7 eV under the highest, and with nitrogen can put it further. Its conduction edge passes over up to as many empty levels that are spread over fewer than ten atoms.", "notes_on_the_results": {"why_null": "Most of this design's stacks have no gap, so charge can cross their interfaces and pin the line-up. The mean barriers are left null, as are those of each stack with no gap."}, "run_times": ["r²SCAN and HSE06 on the channel's crystal in our DFT code (8 atoms): 26 s on 16 vCPUs (Intel Xeon).", "melt, quench and vibrations of the glass with PET-MAD, 6 runs (102 atoms): 1,871 to 3,181 s each on 4 vCPUs (AMD EPYC).", "r²SCAN relaxation of the glass in our DFT code, 6 runs (102 atoms): 281 to 571 s each on 16 vCPUs (AMD EPYC, Intel Xeon).", "levels of the glass in our DFT code, once with HSE06 and twice with dielectric-dependent PBE0, 6 runs (102 atoms): 290 to 470 s each on 16 vCPUs (AMD EPYC, Intel Xeon).", "melt and quench of the insulator on the channel with PET-MAD, 10 runs (221 atoms): 672 to 1,486 s each on 16 vCPUs (AMD EPYC, Intel Xeon).", "r²SCAN relaxation of the stack in our DFT code, 10 runs (221 atoms): 139 to 474 s each on 16 vCPUs (AMD EPYC, Intel Xeon)."]}